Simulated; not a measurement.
{"formula": "Ru2MnGe", "space_group": "Fm-3m", "property": "relaxed structure and ground state", "method": {"name": "r²SCAN", "program": "VASP 6.6.1", "in_general": "The crystal is relaxed with density functional theory in VASP, a plane-wave PAW code, using r²SCAN, a meta-GGA functional, with spin. DFT starts from a learned potential's guess (PET-MAD or PET-OMat) where that lies near the starting structure, and from the starting structure too where the guess goes far. A few collinear magnetic orders are tried wherever a moment survives, and the relaxation keeps the starting symmetry unless such an order lowers it. All this is at 0 K, for perfectly ordered crystals, without zero-point energy, spin–orbit coupling, a Hubbard U or long-range dispersion forces. VASP gives the energies, forces and stresses, and our own optimiser moves the atoms and the cell, with the stress corrected for the finite cutoff.", "caveats": ["In our tests r²SCAN made most magnetic metals' net moments too large, a few by over half. A weak moment can be several times too large, and even a large one may not be real."]}, "notes": ["In our tests r²SCAN made most magnetic metals' net moments too large, a few by over half. A weak moment can be several times too large, and even a large one may not be real."], "structure": {"cell": {"a": 5.972}, "sites": [["Ru", "8c", 0.25, 0.25, 0.25], ["Mn", "4a", 0, 0, 0], ["Ge", "4b", 0.5, 0.5, 0.5]], "relaxed_in": "r²SCAN", "starting_structure": "a calculated one from the Materials Cloud three-dimensional crystals database, as copied in the data set Massive Atomic Diversity", "before_relaxation": {"space_group": "Fm-3m", "cell": {"a": 5.924}, "sites": [["Ru", "8c", 0.25, 0.25, 0.25], ["Mn", "4a", 0, 0, 0], ["Ge", "4b", 0.5, 0.5, 0.5]]}}, "values": {"volume_Å3_per_atom": 13.31, "density_g_per_cm3": 10.28, "formation_energy_eV_per_atom": -0.353, "cohesive_energy_eV_per_atom": 5.27, "band_gap_eV": 0.0, "magnetic_order": "antiferromagnetic", "net_spin_moment_μB_per_formula_unit": 0.0, "largest_atomic_spin_moment_μB": 3.38}, "notes_on_the_results": {"notes": ["Relaxed Ru₂MnGe: space group Fm-3m, 4 atoms in the primitive cell, 13.31 Å³ per atom, 10.28 g/cm³", "Neighbours: Ru has 4 Ge at 2.59 Å, 4 Mn at 2.59 Å and 6 Ru at 2.99 Å. Mn has 8 Ru at 2.59 Å and 6 Ge at 2.99 Å. Ge has 8 Ru at 2.59 Å and 6 Mn at 2.99 Å.", "Formation energy: −0.353 eV per atom, from hcp Ru (space group P6_3/mmc), antiferromagnetic δ-Mn (space group Im-3m, lower in r²SCAN than its usual form) and Ge (space group Fd-3m).", "Cohesive energy: 5.27 eV per atom, from free atoms. The elements' own are Ru 6.29, Mn 3.23, Ge 3.87. These all leave out spin–orbit coupling, which usually lowers a free atom's energy more than a bound one's, and so would probably lower the crystal's cohesive energy by up to about 0.13 eV per atom.", "Magnetism: antiferromagnetic, with no net moment. Spins are opposed in half of the Mn–Mn pairs at 4.22 Å and in all at 5.97 Å. The spins form alternating (111) layers, 3.4 Å apart. The moments within atomic spheres, whose radii are about 0.4 of each atom's shortest bond and so grow with it, are Ru ±0.07, Mn ±3.38 μB.", "This is the lowest state found from four collinear starts. On the structure relaxed from parallel spins, rougher runs with fewer k-points give the states these energies in meV per Mn, by the share of Mn–Mn pairs that are opposed: this order (half at 4.22 Å and all at 5.97 Å), −81; parallel, 0; 2/3 at 4.22 Å and none at 5.97 Å, +24; 2/3 at 4.22 Å and 1/3 at 5.97 Å, +51. With each relaxed and with the full k-points, this state lies 80 meV per Mn below parallel spins.", "Band gap (r²SCAN): none, so it is a metal. The density of states at the Fermi level, averaged over about 0.1 eV, is 0.53 per eV per atom."]}, "run_times": {"this_calculation": ["VASP, r²SCAN single point, 7 runs (spin-polarised, light settings): from 38 s (4 atoms, 5×5×5 k-mesh) to 36 min (16 atoms, 128 k-points) on 4 vCPUs (AMD EPYC), summing to 57 min.", "VASP, r²SCAN single point (8 atoms, 500 k-points, spin-polarised): 5.0 min on 16 vCPUs (Intel Xeon).", "The learned potential PET-OMat, finite-difference Hessian to precondition DFT's relaxation, 4 runs: from 9 s (4 atoms) to 13 s (8 atoms) on 4 vCPUs (AMD EPYC), summing to 44 s.", "VASP, r²SCAN relaxation (4 atoms, 7×7×7 k-mesh, spin-polarised, 2 steps): 2.8 min on 4 vCPUs (AMD EPYC).", "VASP, r²SCAN relaxation, 3 runs (spin-polarised): from 1.8 min (4 atoms, 13×13×13 k-mesh, 1 step) to 8.8 min (8 atoms, 500 k-points, 2 steps) on 16 vCPUs, summing to 16 min.", "VASP, r²SCAN single point with band energies (8 atoms, 500 k-points, bands at 150 k-points, spin-polarised): 18 min on 16 vCPUs (AMD EPYC).", "Together these used 14 vCPU-hours."]}}